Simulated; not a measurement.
{"fragment": "CH2", "formula": "CH2", "covered_by": "Co*, 3 in the cell, or 2.7 a nm²", "face": "CoSi₂(111)", "about": "Part of a network of reactions for the thermal atomic layer deposition of CoSi2 on itself. The slab was cut from the crystal at rev-vdW-DF2's lattice (a = 5.349 Å), and is 10.7 Å thick, with its lowest 50% of atoms held and Si outermost. In rev-vdW-DF2 it had the lowest surface energy of 18 endings of 9 low-index faces that aren't polar, each in its smallest cell, at chemical potentials midway between those of the film's equilibria with its two neighbouring solids. In rev-vdW-DF2's tests of this slab with Cl, CO and an adatom, a finer k-mesh than the energies' moved an energy of adsorption by up to 0.02 eV (1.6%), a wider cell (where the site was the same) by 0.01 eV (1.2%), and more held layers by 0.09 eV (7.5%), where the percentages are of those energies' mean size.", "method": "Plane-wave PAW DFT in our DFT code. rev-vdW-DF2 made the structures and vibrations, from starts that learned potentials proposed, and r²SCAN+rVV10, optB88-vdW and RPBE are single points on those structures. optB88-vdW is close kin to rev-vdW-DF2, so their agreement shows little. RPBE has no dispersion, so it binds large fragments too weakly, to the slab and to each other. A star marks what is adsorbed. Energies are electronic, with no zero-point energy unless they say so. PET-MAD ran with D3 dispersion. The slab is Co36Si72, with its lowest 54 atoms held, in a cell of 1.12 nm² by 27.5 Å, with a dipole correction. Its k-mesh is 2×2 shifted for structures and 3×3 shifted for energies, which are extrapolated from a Gaussian smearing of 0.2 eV. Each energy had a search for lower electronic states. rev-vdW-DF2's also tested for a magnet, and the other methods have spin only where it found one. In a bond or a structure the slab's atoms are marked (s) and the layer's (l), and z is from the slab's highest atom under the layer alone. Atoms count as bonded within 1.22 times the sum of their covalent radii plus 0.1 Å, and hollows of different stacking aren't told apart. Wavenumbers are with the slab held still, so by the reduced mass the stretch of a bond to one of its atoms is too low, by up to about half where that atom is much the lighter. The layer is held still too, so the stretch of a heavy atom's bond to one of its light atoms can be several times too low. The layer serves as the surface. Its atoms stay near their places in the lowest arrangement found in which all touch the slab, and none of the slab's moves by over about 1.8 Å. Each energy is taken against that layer alone. Whatever the equation names is added to the whole layer. Whether such a layer would form, or last at a process's temperature, isn't tested here.", "the_layer_alone_in_rev-vdW-DF2": {"copies_by_their_bonds": {"Co to 3 Co and 4 Si": 3}}, "known_errors": ["Against 9 binding energies of H, O and small molecules on Ru, Rh and Ir, derived from measurements, the mean absolute error was 0.33 eV (29% of the mean size) in rev-vdW-DF2, 0.49 (43%) in r²SCAN+rVV10, 0.33 (29%) in optB88-vdW and 0.29 (25%) in RPBE. In rev-vdW-DF2, all of them were too strong. RPBE's error is mostly that of NH₃ and two alkanes, which it binds too weakly or not at all. In rev-vdW-DF2, 7 differences between them of over 0.2 eV (0.61 on average) were 25% off, and 100% had the right sign. So rev-vdW-DF2 missed our pass mark (0.2 eV and 25%, with differences under 50% off and 85% right in sign). Trends between faces are barely tested. No measured case had a halogen, a precursor or a large ligand, or was on Mo or a compound.", "That check is of clean faces. Among spectators only two values were checked, water's binding among O on Ru and CO's barrier to burning among O on Rh (with 0.44 of a layer, against the measured 0.5), and the mean absolute error was 0.18 eV (20% of the mean size) in rev-vdW-DF2, 0.33 (37%) in r²SCAN+rVV10, 0.18 (21%) in optB88-vdW and 0.27 (30%) in RPBE. These are too few for a pass.", "A lower arrangement may exist. A fragment that is no step's reactant has seldom had such a start.", "Of 161 random states and tops on covered faces, a search twice as long from another seed found one lower by over 0.1 eV for 29 (18%), by 1.12 eV at most, and only a higher one for 25. It found one for 1 of the 2 that had none.", "In 14 random cases with no spin in the narrower cells, VASP's r²SCAN+rVV10 gave the saddles' heights over their two ends within 0.008 eV of this program's on average (1.0% of their mean size), and 0.04 eV at worst."], "search": "The learned potential PET-MAD relaxed 32 starts, and then 16 changes to the lowest. Another learned potential relaxed the lowest again, with more starts. DFT relaxed 5 of the proposed structures.", "reaction": "CH4(g) → CH2* + H2(g)", "its_energy_eV": {"covered": {"rev-vdW-DF2": 0.84, "r²SCAN+rVV10": 0.96, "optB88-vdW": 0.84, "RPBE": 1.26, "range": "0.42 eV, 43% of their mean size (0.12 eV without RPBE)", "signs": "agree"}, "clean": {"rev-vdW-DF2": 0.79, "r²SCAN+rVV10": 0.76, "optB88-vdW": 0.8, "RPBE": 1.18}}, "rise_from_the_clean_face_eV": {"rev-vdW-DF2": 0.05, "r²SCAN+rVV10": 0.2, "optB88-vdW": 0.04, "RPBE": 0.08, "range": "0.16 eV, of values near zero (0.16 eV without RPBE)", "signs": "agree"}, "in_rev-vdW-DF2": {"bonded": "C to 1 Co and 1 Si", "bonded_on_the_clean_face": "C to 1 Co and 1 Si", "bonds_to_the_slab_Å": {"C1–Si(s)": [1.84], "C1–Co(s)": [2.09]}, "own_bonds_Å": {"C1–H2": 1.1, "C1–H3": 1.1}, "bader_charge_e": -0.88, "bader_charges_e": {"C1": -0.93, "H2": 0.03, "H3": 0.03}, "work_function_eV": {"the_layer_alone": 4.92, "with_it": 4.82}, "moment_of_the_cell_μB": {"the_layer_alone": 2.09, "with_it": 1.28}, "wavenumbers_cm-1": "127 332 610 679 765 834 1346 2965 3036", "structure_Å": "C1 0.00 0.00 0.85; H2 -0.34 0.85 1.45; H3 0.57 -0.72 1.46; Co(s) 0.81 0.46 -1.02; Si(s) -1.20 -0.69 -0.36"}, "doubts": ["Some of these results are doubtful; see the notes after them."], "notes_on_the_results": {"doubts": ["CH2* has a moment in r²SCAN+rVV10 that differs from rev-vdW-DF2's by over 2 μB, so that energy may include the slab's own magnetism.", "The layer alone has a moment in r²SCAN+rVV10 that differs from rev-vdW-DF2's by over 2 μB, so that energy may include the slab's own magnetism."]}, "run_times": ["a search for a fragment's layers with the learned potential PET-MAD (134 atoms): 1,951 s on 16 vCPUs (AMD EPYC).", "anneals by molecular dynamics, and relaxations with a learned potential, and not DFT (111 atoms): 130 s on one shared H100.", "relaxations with a learned potential, and not DFT, 2 runs (111 to 114 atoms): 1 to 8 s each on one shared H100.", "rev-vdW-DF2 relaxation of a slab in our DFT code, 8 runs (111 to 114 atoms): 163 to 551 s each on 16 vCPUs (AMD EPYC, Intel Xeon).", "rev-vdW-DF2 single point on a slab in our DFT code, with a search for lower electronic states, 2 runs (111 to 114 atoms): 535 to 543 s each on 32 vCPUs (AMD EPYC, Intel Xeon).", "a search for a fragment's poses with the learned potential PET-MAD (114 atoms): 117 s on 16 vCPUs (Intel Xeon).", "r²SCAN+rVV10 single point on a slab in our DFT code, with a search for lower electronic states, 2 runs (111 to 114 atoms): 292 to 398 s each on 32 vCPUs (AMD EPYC).", "optB88-vdW single point on a slab in our DFT code, with a search for lower electronic states, 2 runs (111 to 114 atoms): 260 to 990 s each on 32 vCPUs (AMD EPYC, Intel Xeon).", "RPBE single point on a slab in our DFT code, with a search for lower electronic states, 2 runs (111 to 114 atoms): 142 to 329 s each on 32 vCPUs (AMD EPYC).", "rev-vdW-DF2 single point on a slab in our DFT code, with a search for lower electronic states (111 atoms): 697 s on 16 vCPUs (Intel Xeon).", "rev-vdW-DF2 force constants of an adsorbate by finite differences in our DFT code (114 atoms): 1,252 s on 16 vCPUs (Intel Xeon)."]}